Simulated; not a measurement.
{"formula": "Co11Ni4", "space_group": "P4_2/mnm", "property": "magnetic ground state among collinear orders", "method": {"name": "r²SCAN", "program": "dft", "known_error": "On metals of V to Ni other than oxides and halides in our tests, it told rightly whether a magnet has a net moment or is an antiferromagnet in 82 of 96, made strong magnets' net moments 14% too large on average, and gave moments to 13 of 22 that have no magnetic order. Its competing phases and elements may have used any of our builds. Put on one zero, their energies agreed within 0.13 meV per atom in nine of ten, but about one magnetic run in fifty ended in another state."}, "notes": ["The moments are spins alone, and a site's is that within a sphere whose radius is about 0.4 of its atom's shortest bond.", "A label such as Co1 counts that element's sites, in the structure's order.", "Moments that are too large can reverse the polarisation's sign, as they do in iron.", "r²SCAN puts the magnetic metals Cr, Fe and Co too low in energy beside many of their compounds, so one that has been made can seem unstable, most of all where that element is among its competing phases.", "In our tests r²SCAN made most magnetic metals' net moments too large, a few by over half. A weak moment can be several times too large, and even a large one may not be real."], "caution": "Some of these results are doubtful; see the notes after them.", "structure": {"cell": {"a": 8.505, "c": 4.488}, "sites": [["Co", "2a", 0, 0, 0], ["Co", "4f", 0.4011, 0.4011, 0], ["Co", "8i", 0.1332, 0.4619, 0], ["Co", "8j", 0.183, 0.183, 0.25], ["Ni", "8i", 0.0663, 0.737, 0]], "relaxed_in": "r²SCAN", "starting_structure": "a calculated one from the Open Quantum Materials Database"}, "values": {"magnetic_order": "ferromagnetic", "kind_of_order_is_decided_in_this_method": true, "net_moment_μB_per_formula_unit": 23.04, "magnetisation_T": 1.65, "site_moments_μB": {"Co1": 1.95, "Co2": 2.05, "Co3": 1.98, "Co4": 1.99, "Ni": 0.73}, "spin_polarisation_at_fermi_level_percent": -70, "list_of_orders": [{"order": "parallel spins", "energy_meV_per_magnetic_atom": 0}, {"order": "spins opposed in none of the Co4–Co4 pairs at 2.24 Å, none of the Co1–Ni pairs at 2.31 Å, none of the Co2–Co3 pairs at 2.34 Å, all of the Co3–Ni pairs at 2.40 Å, all of the Co4–Ni pairs at 2.45 Å and none of the Co1–Co2 pairs at 2.54 Å (0.2 μB on Ni)", "energy_meV_per_magnetic_atom": 148}, {"order": "spins opposed in none of the Co4–Co4 pairs at 2.24 Å, all of the Co1–Ni pairs at 2.31 Å, all of the Co2–Co3 pairs at 2.34 Å, none of the Co3–Ni pairs at 2.40 Å, none of the Co4–Ni pairs at 2.45 Å and none of the Co1–Co2 pairs at 2.54 Å", "energy_meV_per_magnetic_atom": 172}, {"order": "spins opposed in all of the Co4–Co4 pairs at 2.24 Å, none of the Co1–Ni pairs at 2.31 Å, none of the Co2–Co3 pairs at 2.34 Å, none of the Co3–Ni pairs at 2.40 Å, half of the Co4–Ni pairs at 2.45 Å and all of the Co1–Co2 pairs at 2.54 Å (0.3 μB on Ni)", "energy_meV_per_magnetic_atom": 228}]}, "ground_state": {"method": "r²SCAN", "program": "dft", "energy_above_hull_meV_per_atom": 84}, "notes_on_the_results": {"notes": ["By their coarse meshes of k-points, the list's energies can be several meV off.", "The polarisation is averaged over about 0.1 eV, and is negative since it favours the minority spin.", "This is the lowest state found from 21 collinear starts. The list's distances and energies, per Co or Ni atom, are from rougher runs with fewer k-points, on the structure relaxed from parallel spins. With the two compared states relaxed and with the full k-points, the best other state lies 146 meV per Co or Ni atom higher. The list leaves out further states, from +180 up."]}}